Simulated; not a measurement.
{"material": "amorphous SiO₂/largely crystalline HfO₂ with an oxide layer of 75% Lu and 25% Rb", "family": "dipole layers between amorphous silica and largely crystalline hafnia", "design": {"dopant": "Rb", "codopant": "Lu", "share": 75}, "added_cations_1e14_per_cm2": {"Lu": 5.44, "Rb": 1.81}, "method": "Learned potentials made this structure. NEP89 quenched the two films, and PET-MAD relaxed them, and then, with every mass set to 25 u, melted the middle of the stack at 5000 K, held it at 3200 K for 4.5 ps, cooled it to 1400 K in 9 ps and then to 100 K, and relaxed it. r²SCAN at 500 eV (PAW, Γ point, dipole correction) then relaxed it for up to 12 steps, towards 0.12 eV/Å. Atoms tagged 0 stayed where the potentials put them, and those tagged 2 moved as one body. The undoped stacks' and crystalline oxides' values were calculated beforehand in the DFT code, with the same PAW files. A threshold shift is the vacuum step of a blank, which is the same stack with a layer of HfO₂, less this stack's.", "check_against_measurements": "This method missed its check: for six elements, differences between mean shifts were 0.32 V off, where 0.25 was allowed and predicting no change gives 0.44. That supports a large change's direction, and not its size. The other quantities are unchecked. No measured shift was compared for Lu. No measured shift was compared for Rb.", "limits": "There is no silicon channel, gate metal or fixed charge, and the layer was put at the interface by hand. The potentials have no explicit long-range electrostatics. PET-MAD's energies favour large dipoles more than r²SCAN's do, so it probably exaggerates differences between layers. The slab's free faces can set its gap. The melt's height is fixed by an assumed volume for each oxide, which the added thickness mostly repeats.", "note": "This is one small glass. Its step scatters from glass to glass by 0.6 to 1.2 V, depending on the layer, so only the mean of many is a prediction. A state's shares are as the DFT code divides it among the atoms, and another division would give other shares.", "zero_of_the_shifts": "The blank only adds HfO₂ to HfO₂, which should shift nothing, yet its vacuum step lies 0.26 ± 0.05 V from that of the stack with no layer, for an unknown cause. So the zero of these shifts is unsure by about that much, and those from the blank were mostly more negative than the measured ones.", "threshold_shift_of_all_cells_V": {"mean": -0.663, "standard_error": 0.092, "cells": 127, "mean_from_the_stack_with_no_layer": -0.401}, "r2SCAN": {"vacuum_step_hafnia_less_silica_eV": -1.851, "slab_gap_eV": 3.799, "highest_filled_state_shares": {"O": 0.93, "Si": 0.0, "Hf": 0.03, "Lu": 0.03, "Rb": 0.01}, "lowest_empty_state_shares": {"O": 0.4, "Si": 0.0, "Hf": 0.6, "Lu": 0.0, "Rb": 0.0}, "threshold_shift_V": 0.885, "largest_force_left_eV_per_angstrom": 0.06, "dopants": {"Lu": {"effective_coordination_number": 5.0, "oxygen_bond_angstrom": 2.202, "share_of_its_oxygens_on_Si": 0.32, "share_of_its_oxygens_on_Hf": 0.72}, "Rb": {"effective_coordination_number": 7.72, "oxygen_bond_angstrom": 3.019, "share_of_its_oxygens_on_Si": 0.59, "share_of_its_oxygens_on_Hf": 0.41}}, "Si_O_Si_bridges": 44, "oxygens_on_one_Si": 8, "O_O_bonds": 0}, "HSE06_on_that_structure": {"vacuum_step_hafnia_less_silica_eV": -2.009, "slab_gap_eV": 4.807}, "structure_from_the_learned_potentials": {"cell_angstrom": [10.5, 10.5, 29.0], "elements": "O Si Si Si O O O Si O O O O O O O Si O O Si Si O O Si O O Si O O Si O Si O Si O Si O O O Si O O O O O Si Si O O O Si O O O O Si O O Si O O O O O Si O Si O Si Si Si O O O O Hf O O O Hf Hf O Hf O Hf Hf O O Hf O O O O Hf O O O O Hf Hf O O O Hf O O Hf O O O O Hf O Hf Hf O O Hf Hf Hf O O O O O O O O O Hf O O Hf Hf Hf Hf O O O O Hf O O O O Lu Lu Lu O Rb O Lu O Lu O O Lu O O O Rb O O", "tags": "000101011001010100111011011100010111100000010000100101010111101011000101121212111112222212121112122222221121222112121211212212111121221211222111111111111111111111", "positions_angstrom": [[7.743, 0.365, 5.603], [9.655, 6.299, 8.222], [7.18, 1.645, 6.478], [5.256, 6.631, 11.243], [1.966, 5.513, 5.805], [2.767, 3.888, 9.771], [10.245, 7.582, 7.437], [1.583, 9.088, 10.245], [0.788, 7.697, 10.664], [6.762, 8.245, 5.409], [7.498, 1.3, 8.056], [9.113, 6.773, 9.643], [8.402, 5.485, 7.571], [7.006, 1.818, 11.552], [0.429, 5.288, 8.144], [8.19, 9.943, 11.61], [3.124, 0.401, 6.83], [3.268, 7.054, 7.568], [9.744, 7.287, 11.021], [2.169, 3.516, 11.228], [4.527, 5.824, 12.466], [9.973, 4.476, 5.852], [3.767, 4.699, 13.405], [4.712, 4.221, 14.682], [5.882, 6.712, 7.396], [7.866, 5.199, 11.972], [6.965, 9.984, 12.702], [7.516, 10.074, 10.111], [1.796, 0.036, 7.7], [5.55, 1.588, 6.279], [4.544, 6.226, 8.154], [5.134, 8.211, 11.537], [3.195, 3.532, 8.246], [9.348, 6.061, 12.084], [8.529, 2.5, 11.448], [9.208, 2.928, 12.894], [9.549, 2.026, 10.231], [1.057, 1.199, 8.594], [6.973, 10.341, 8.605], [4.412, 6.795, 5.269], [4.245, 4.676, 7.772], [9.366, 8.758, 5.418], [4.045, 2.17, 8.355], [3.336, 3.455, 12.427], [7.913, 9.271, 5.998], [8.308, 4.665, 6.174], [7.144, 5.593, 5.37], [2.264, 9.379, 8.745], [1.55, 1.998, 11.12], [2.872, 6.86, 5.99], [5.365, 10.351, 8.247], [4.676, 6.358, 9.764], [7.734, 9.245, 7.647], [2.763, 9.259, 11.301], [6.051, 6.814, 5.784], [0.426, 10.2, 10.496], [7.751, 3.126, 6.148], [6.117, 0.913, 12.601], [8.924, 8.507, 11.683], [3.802, 8.922, 13.706], [8.079, 4.008, 10.92], [1.903, 3.441, 7.234], [6.827, 6.275, 11.337], [0.908, 4.65, 6.711], [1.097, 4.564, 11.727], [4.107, 9.297, 12.189], [0.64, 10.018, 6.728], [0.274, 8.526, 6.237], [4.538, 0.976, 7.397], [0.48, 1.283, 10.115], [1.712, 7.989, 5.6], [8.227, 1.44, 15.552], [0.108, 2.271, 18.13], [2.15, 5.812, 21.909], [2.106, 2.554, 19.054], [10.123, 2.316, 21.703], [10.366, 10.071, 14.831], [2.15, 9.312, 21.912], [10.332, 8.332, 15.797], [5.403, 2.29, 19.361], [8.188, 8.639, 16.661], [7.414, 4.287, 18.212], [8.208, 6.295, 18.633], [3.616, 9.311, 23.31], [6.28, 0.568, 22.208], [7.396, 2.319, 21.91], [4.868, 5.817, 21.726], [6.28, 7.566, 22.208], [9.161, 10.494, 19.068], [4.911, 0.565, 23.682], [7.586, 2.085, 18.747], [7.726, 4.068, 23.726], [9.951, 5.772, 19.544], [5.772, 2.999, 17.351], [1.033, 3.962, 20.085], [7.393, 9.318, 21.913], [2.25, 3.143, 17.135], [3.616, 2.31, 23.31], [8.873, 2.316, 23.29], [10.165, 7.566, 23.657], [7.725, 0.569, 23.725], [10.121, 5.815, 21.703], [3.615, 5.811, 23.308], [4.868, 9.316, 21.726], [0.58, 7.5, 20.079], [0.382, 9.456, 19.496], [2.468, 7.56, 23.726], [0.978, 0.834, 20.073], [2.468, 4.061, 23.726], [4.911, 7.562, 23.683], [1.036, 0.561, 22.191], [5.482, 7.488, 16.044], [9.658, 1.347, 14.218], [1.036, 4.061, 22.188], [5.787, 5.595, 17.9], [2.468, 0.561, 23.731], [9.452, 1.997, 19.676], [8.873, 5.815, 23.29], [1.964, 7.25, 17.998], [3.718, 1.129, 19.116], [10.166, 4.063, 23.658], [5.912, 9.592, 17.945], [10.164, 0.566, 23.658], [4.911, 4.065, 23.684], [1.861, 8.165, 16.041], [4.869, 2.318, 21.727], [0.333, 2.956, 14.818], [5.972, 0.501, 20.16], [4.706, 5.713, 19.655], [5.605, 7.658, 19.686], [2.151, 2.31, 21.912], [6.609, 7.637, 17.596], [1.035, 7.562, 22.188], [8.872, 9.316, 23.29], [4.564, 9.611, 19.498], [7.395, 5.816, 21.911], [3.195, 6.134, 16.89], [8.965, 4.009, 19.559], [7.726, 7.566, 23.725], [6.28, 4.067, 22.209], [10.121, 9.316, 21.703], [3.828, 3.782, 19.158], [0.156, 8.524, 17.797], [8.382, 4.124, 16.503], [7.772, 0.206, 17.381], [4.034, 4.246, 16.815], [6.88, 3.339, 14.93], [7.445, 4.82, 13.477], [7.304, 7.609, 14.047], [9.156, 0.574, 12.277], [0.239, 4.892, 13.57], [4.681, 0.337, 12.053], [0.127, 3.836, 16.736], [5.933, 1.709, 13.963], [2.614, 9.091, 18.946], [3.52, 7.319, 15.087], [0.517, 5.71, 17.872], [2.5, 5.47, 14.09], [2.997, 6.474, 19.505], [3.054, 1.154, 14.459], [6.186, 4.086, 20.093], [10.193, 6.63, 14.826]]}, "structure_after_r2SCAN": {"cell_angstrom": [10.5, 10.5, 29.0], "elements": "O Si Si Si O O O Si O O O O O O O Si O O Si Si O O Si O O Si O O Si O Si O Si O Si O O O Si O O O O O Si Si O O O Si O O O O Si O O Si O O O O O Si O Si O Si Si Si O O O O Hf O O O Hf Hf O Hf O Hf Hf O O Hf O O O O Hf O O O O Hf Hf O O O Hf O O Hf O O O O Hf O Hf Hf O O Hf Hf Hf O O O O O O O O O Hf O O Hf Hf Hf Hf O O O O Hf O O O O Lu Lu Lu O Rb O Lu O Lu O O Lu O O O Rb O O", "tags": "000101011001010100111011011100010111100000010000100101010111101011000101121212111112222212121112122222221121222112121211212212111121221211222111111111111111111111", "positions_angstrom": [[7.743, 0.365, 5.603], [9.655, 6.299, 8.222], [7.18, 1.645, 6.478], [5.25, 6.767, 11.178], [1.966, 5.513, 5.805], [2.76, 3.914, 9.738], [10.245, 7.582, 7.437], [1.581, 9.134, 10.243], [0.79, 7.741, 10.653], [6.762, 8.245, 5.409], [7.498, 1.3, 8.056], [9.094, 6.849, 9.605], [8.402, 5.485, 7.571], [7.034, 1.932, 11.443], [0.429, 5.288, 8.144], [8.216, 10.03, 11.58], [3.124, 0.401, 6.83], [3.268, 7.054, 7.568], [9.736, 7.368, 10.972], [2.147, 3.573, 11.176], [4.483, 6.047, 12.44], [9.973, 4.476, 5.852], [3.766, 4.816, 13.289], [4.771, 4.361, 14.504], [5.882, 6.712, 7.396], [7.847, 5.29, 11.847], [6.977, 10.114, 12.65], [7.532, 10.114, 10.096], [1.796, 0.036, 7.7], [5.55, 1.588, 6.279], [4.544, 6.226, 8.154], [5.159, 8.359, 11.359], [3.195, 3.532, 8.246], [9.326, 6.129, 12.002], [8.516, 2.653, 11.287], [9.218, 3.067, 12.716], [9.544, 2.094, 10.13], [1.057, 1.199, 8.594], [6.973, 10.341, 8.605], [4.412, 6.795, 5.269], [4.245, 4.676, 7.772], [9.366, 8.758, 5.418], [4.045, 2.17, 8.355], [3.35, 3.569, 12.328], [7.913, 9.271, 5.998], [8.308, 4.665, 6.174], [7.144, 5.593, 5.37], [2.264, 9.379, 8.745], [1.508, 2.06, 11.122], [2.872, 6.86, 5.99], [5.365, 10.351, 8.247], [4.642, 6.374, 9.752], [7.734, 9.245, 7.647], [2.747, 9.333, 11.305], [6.051, 6.814, 5.784], [0.42, 10.242, 10.49], [7.751, 3.126, 6.148], [6.127, 1.031, 12.476], [8.937, 8.585, 11.654], [3.984, 9.143, 13.592], [8.055, 4.14, 10.745], [1.903, 3.441, 7.234], [6.813, 6.395, 11.263], [0.908, 4.65, 6.711], [1.091, 4.668, 11.593], [4.171, 9.459, 12.046], [0.64, 10.018, 6.728], [0.274, 8.526, 6.237], [4.538, 0.976, 7.397], [0.469, 1.322, 10.098], [1.712, 7.989, 5.6], [8.312, 1.602, 15.331], [0.246, 2.461, 17.846], [2.29, 6.042, 21.61], [2.255, 2.763, 18.792], [10.263, 2.546, 21.403], [10.571, 10.306, 14.633], [2.29, 9.542, 21.613], [10.464, 8.548, 15.544], [5.56, 2.521, 19.074], [8.331, 8.859, 16.411], [7.564, 4.523, 17.933], [8.354, 6.53, 18.342], [3.756, 9.541, 23.01], [6.42, 0.798, 21.908], [7.536, 2.549, 21.611], [5.008, 6.047, 21.426], [6.42, 7.796, 21.909], [9.309, 10.731, 18.795], [5.051, 0.795, 23.383], [7.716, 2.317, 18.48], [7.866, 4.298, 23.427], [10.082, 6.026, 19.254], [5.925, 3.232, 17.048], [1.179, 4.174, 19.794], [7.533, 9.548, 21.614], [2.384, 3.354, 16.886], [3.756, 2.54, 23.01], [9.013, 2.546, 22.991], [10.305, 7.796, 23.358], [7.865, 0.799, 23.426], [10.261, 6.045, 21.403], [3.755, 6.041, 23.008], [5.008, 9.546, 21.427], [0.722, 7.737, 19.785], [0.537, 9.697, 19.202], [2.608, 7.79, 23.427], [1.13, 1.075, 19.789], [2.608, 4.291, 23.426], [5.051, 7.792, 23.384], [1.176, 0.791, 21.891], [5.615, 7.709, 15.797], [9.767, 1.526, 14.022], [1.176, 4.291, 21.888], [5.936, 5.821, 17.627], [2.608, 0.791, 23.431], [9.59, 2.229, 19.39], [9.013, 6.045, 22.991], [2.111, 7.49, 17.742], [3.875, 1.358, 18.81], [10.306, 4.293, 23.359], [6.025, 9.814, 17.66], [10.304, 0.796, 23.359], [5.051, 4.295, 23.385], [1.994, 8.332, 15.761], [5.009, 2.548, 21.428], [0.424, 3.141, 14.612], [6.118, 0.726, 19.866], [4.839, 5.964, 19.365], [5.773, 7.894, 19.42], [2.291, 2.54, 21.613], [6.743, 7.858, 17.331], [1.175, 7.792, 21.889], [9.012, 9.546, 22.991], [4.706, 9.842, 19.212], [7.535, 6.046, 21.612], [3.39, 6.373, 16.702], [9.138, 4.245, 19.244], [7.866, 7.796, 23.425], [6.42, 4.297, 21.909], [10.261, 9.546, 21.403], [3.969, 4.012, 18.902], [0.301, 8.758, 17.524], [8.531, 4.313, 16.242], [7.894, 0.402, 17.131], [4.149, 4.462, 16.589], [6.925, 3.404, 14.791], [7.408, 4.889, 13.33], [7.416, 7.698, 13.878], [9.205, 0.637, 12.216], [0.27, 5.051, 13.424], [4.73, 0.484, 11.818], [0.267, 4.056, 16.509], [5.898, 1.811, 13.839], [2.744, 9.353, 18.645], [3.661, 7.451, 14.825], [0.67, 5.951, 17.607], [2.496, 5.552, 14.0], [3.158, 6.784, 19.284], [3.077, 1.179, 14.533], [6.338, 4.319, 19.802], [10.267, 6.839, 14.61]]}, "run_times": ["melt and quench of 2 cells with the learned potential PET-MAD, 64 runs (162 atoms): 2,003 to 5,338 s each on 4 vCPUs (AMD EPYC, Intel Xeon).", "r²SCAN relaxation, 128 runs (162 atoms): 145 to 901 s each on 16 vCPUs (AMD EPYC, Intel Xeon).", "HSE06 single point, 4 runs (162 atoms): 586 to 920 s each on 16 vCPUs (AMD EPYC, Intel Xeon)."]}